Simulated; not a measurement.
{"material": "amorphous Ho₀.₉Hf₀.₁O₁.₅₅ on GaN", "family": "amorphous insulators on GaN and silicon carbide", "design": {"channel": "GaN", "host": "Ho", "guest": "Hf", "share": 0.1, "nitrogen": 0}, "what": "one cell of amorphous Ho₀.₉Hf₀.₁O₁.₅₅", "formula": "Hf4Ho34O59", "method": "Quenched from the melt with the learned potential PET-MAD, which also gave the vibrations, and relaxed with its cell in r²SCAN (our DFT code). The gap with vibrations is from one snapshot, so its difference from the gap at rest is noisy. A gap is at Γ. It passes over one filled level for every 20 anions, and up to as many empty ones that are spread over fewer than ten atoms. The optical permittivity is from r²SCAN in VASP.", "check_against_measurements": {"summary": "Barriers for holes were compared with 18 photoemission values from three groups, mostly of simple oxides on GaN. A change of insulator within one group's values was 0.63 eV off, against 1.03 eV for predicting no change, but among the metal oxides alone it was hardly better than predicting no change. Barriers for electrons failed the same check (1.6 eV off, no better than no change), and oxynitrides, the interface's own dipole and the other properties are unchecked.", "properties": {"barrier for holes": {"bar": "missed, with an error in a change of 0.63 eV, where 0.5 was allowed and predicting no change gives 1.03", "least_change_taken_as_resolved": "0.65 eV"}}, "failed": {"barrier for electrons": "an error in a change of 1.63 eV, against a bar of 0.50 and 1.60 for predicting no change"}}, "known_limit": "Against 12 measured cases on GaN and SiC, ten of this method's conduction edges were within about 0.8 eV, as often high as low. MgO's was about 3 eV too low, and that of an oxide of Al and Ti 1.5 eV too high. So a change in the barrier for electrons between insulators was no better than predicting none. Where our DFT code holds a lanthanide's 4f shell in the core, it uses pslibrary's PAW files with an added f projector. That projector was set by agreement with VASP, so a repeat in VASP isn't wholly independent.", "caveats": ["The learned potential treated Ho as Y. DFT has Ho with its 4f shell in the core, so the edges leave out any 4f levels.", "By our own rule, a cell is partly crystallised if its cations' strongest Bragg peak is over half a perfect crystal's. Glassy ones have 0.15 to 0.4 of it, and some lie between.", "The hybrid's gaps of these glasses can miss those of real films by about 2 eV either way. Silica's is 9.9 eV against a measured 8.9 (Afanas'ev and Stesmans, 2000), and MgO's barriers on GaN are 2.3 eV for holes and 0.1 for electrons, against a measured 1.2 and 2.8 (Supardan and colleagues, 2019)."], "quench_ps": 13.8, "partly_crystallised": false, "density_g_cm3": 8.348, "optical_permittivity_zz": 3.695, "gap_ev": {"r2scan": 3.816, "hse06": 4.824, "dielectric_dependent_pbe0": 5.743, "dielectric_dependent_pbe0_with_vibrations": 5.616}, "cations": {"Hf": {"anions_around": 5.75, "median_bond_angstrom": 2.063}, "Ho": {"anions_around": 6.265, "median_bond_angstrom": 2.264}}, "largest_force_left_ev_angstrom": 0.042, "structure_from_learned_potential": {"lattice_angstrom": [[11.409, 0.0, 0.0], [0.0, 11.409, 0.0], [0.0, 0.0, 11.409]], "sites_fractional": [["Hf", 0.0319, 0.3219, 0.173], ["O", 0.2364, 0.3936, 0.4832], ["O", 0.1883, 0.8727, 0.6342], ["Ho", 0.9331, 0.2071, 0.5198], ["Ho", 0.0698, 0.585, 0.0605], ["Ho", 0.5038, 0.3527, 0.1793], ["Ho", 0.5616, 0.644, 0.4294], ["Ho", 0.8275, 0.655, 0.576], ["O", 0.7304, 0.544, 0.9966], ["O", 0.7168, 0.7016, 0.2536], ["O", 0.7289, 0.7947, 0.023], ["Ho", 0.8006, 0.6947, 0.8697], ["O", 0.9946, 0.5927, 0.6491], ["O", 0.3947, 0.9365, 0.5452], ["O", 0.3213, 0.366, 0.2471], ["Ho", 0.2708, 0.1078, 0.0611], ["Ho", 0.3249, 0.5367, 0.3303], ["O", 0.034, 0.3472, 0.3497], ["Ho", 0.0763, 0.7584, 0.7492], ["Ho", 0.0651, 0.4813, 0.7905], ["O", 0.992, 0.6379, 0.8907], ["O", 0.1997, 0.6548, 0.1944], ["O", 0.0076, 0.3533, 0.6362], ["O", 0.1899, 0.6313, 0.4416], ["Ho", 0.5778, 0.6414, 0.1025], ["Ho", 0.2233, 0.2492, 0.3591], ["O", 0.085, 0.1023, 0.4359], ["O", 0.1363, 0.3973, 0.0519], ["Ho", 0.5902, 0.5043, 0.858], ["Ho", 0.814, 0.5311, 0.2898], ["Hf", 0.2176, 0.0096, 0.5151], ["O", 0.4459, 0.6956, 0.6069], ["Ho", 0.2879, 0.9792, 0.7983], ["O", 0.5751, 0.9763, 0.3416], ["Ho", 0.3116, 0.4163, 0.9567], ["Ho", 0.363, 0.3924, 0.627], ["O", 0.6684, 0.0435, 0.8772], ["Ho", 0.6188, 0.3644, 0.4594], ["O", 0.2059, 0.8669, 0.4034], ["O", 0.4618, 0.8019, 0.1188], ["Ho", 0.0743, 0.7425, 0.324], ["O", 0.2176, 0.1126, 0.6609], ["O", 0.6757, 0.3277, 0.8532], ["O", 0.6668, 0.0082, 0.5824], ["O", 0.1322, 0.173, 0.1962], ["Ho", 0.812, 0.3633, 0.7229], ["Ho", 0.794, 0.3622, 0.0223], ["O", 0.3287, 0.0926, 0.3957], ["O", 0.2437, 0.5982, 0.9516], ["O", 0.4169, 0.4824, 0.7885], ["O", 0.9471, 0.6119, 0.4055], ["O", 0.4636, 0.4859, 0.4849], ["Ho", 0.3621, 0.675, 0.8035], ["O", 0.7135, 0.3731, 0.26], ["Ho", 0.0692, 0.4887, 0.4992], ["Ho", 0.5055, 0.1015, 0.4852], ["O", 0.7688, 0.2966, 0.5542], ["O", 0.9724, 0.736, 0.1447], ["O", 0.3958, 0.7306, 0.3795], ["O", 0.6786, 0.8259, 0.7822], ["O", 0.9369, 0.357, 0.8729], ["O", 0.7492, 0.554, 0.7339], ["O", 0.9231, 0.1246, 0.6953], ["O", 0.6875, 0.7744, 0.5106], ["O", 0.8954, 0.2194, 0.144], ["Ho", 0.2805, 0.7777, 0.0619], ["O", 0.8389, 0.1093, 0.3841], ["Ho", 0.5623, 0.883, 0.9338], ["Hf", 0.2894, 0.7477, 0.5351], ["O", 0.5563, 0.2237, 0.34], ["Ho", 0.0876, 0.2028, 0.7772], ["O", 0.494, 0.471, 0.0274], ["Ho", 0.7864, 0.9869, 0.7382], ["O", 0.9296, 0.4678, 0.1417], ["O", 0.4179, 0.0325, 0.9434], ["O", 0.1665, 0.093, 0.908], ["Ho", 0.7161, 0.1676, 0.2367], ["O", 0.3943, 0.2543, 0.031], ["O", 0.5106, 0.5438, 0.2583], ["Ho", 0.3947, 0.9031, 0.2973], ["O", 0.2132, 0.8225, 0.882], ["O", 0.222, 0.6417, 0.6759], ["O", 0.8965, 0.8146, 0.718], ["Ho", 0.9804, 0.0502, 0.2696], ["O", 0.4937, 0.2619, 0.5896], ["O", 0.7202, 0.5344, 0.4624], ["Hf", 0.8205, 0.8152, 0.1683], ["O", 0.2602, 0.9399, 0.1593], ["O", 0.9258, 0.8717, 0.3371], ["Ho", 0.5529, 0.8499, 0.6396], ["O", 0.6411, 0.2379, 0.0774], ["O", 0.4349, 0.8583, 0.7882], ["Ho", 0.7433, 0.9336, 0.4146], ["O", 0.7992, 0.9867, 0.1891], ["O", 0.2117, 0.3573, 0.7908], ["Ho", 0.552, 0.1837, 0.9225], ["O", 0.5293, 0.6805, 0.9137]]}, "structure_after_r2scan": {"lattice_angstrom": [[11.122, -0.145, 0.287], [-0.145, 11.6, 0.099], [0.287, 0.099, 11.212]], "sites_fractional": [["Hf", 0.0334, 0.3219, 0.1802], ["O", 0.2402, 0.3915, 0.4857], ["O", 0.1873, 0.8743, 0.6423], ["Ho", 0.9303, 0.2006, 0.5229], ["Ho", 0.0654, 0.5857, 0.0577], ["Ho", 0.515, 0.3573, 0.1787], ["Ho", 0.5643, 0.647, 0.4332], ["Ho", 0.8278, 0.655, 0.5704], ["O", 0.7256, 0.5414, 0.0123], ["O", 0.6997, 0.7181, 0.2622], ["O", 0.7249, 0.7957, 0.0214], ["Ho", 0.7869, 0.6962, 0.8644], ["O", 0.964, 0.5466, 0.6502], ["O", 0.3966, 0.9344, 0.5425], ["O", 0.3306, 0.3637, 0.2533], ["Ho", 0.2766, 0.113, 0.0595], ["Ho", 0.3383, 0.5204, 0.3529], ["O", 0.0361, 0.3358, 0.3589], ["Ho", 0.0748, 0.7691, 0.7705], ["Ho", 0.0862, 0.4946, 0.7892], ["O", 0.9815, 0.6359, 0.8906], ["O", 0.1882, 0.6782, 0.1733], ["O", 0.021, 0.3333, 0.6302], ["O", 0.1876, 0.6254, 0.4408], ["Ho", 0.5699, 0.647, 0.1028], ["Ho", 0.2252, 0.2444, 0.364], ["O", 0.0827, 0.0948, 0.4353], ["O", 0.1445, 0.4065, 0.0629], ["Ho", 0.593, 0.4962, 0.8674], ["Ho", 0.8085, 0.5466, 0.2743], ["Hf", 0.2135, 0.0073, 0.516], ["O", 0.4395, 0.6966, 0.6047], ["Ho", 0.2818, 0.986, 0.7998], ["O", 0.5798, 0.9858, 0.3317], ["Ho", 0.3126, 0.4126, 0.9588], ["Ho", 0.3635, 0.3746, 0.6327], ["O", 0.6751, 0.0404, 0.8778], ["Ho", 0.6281, 0.3658, 0.4572], ["O", 0.2052, 0.8617, 0.4071], ["O", 0.462, 0.8105, 0.1131], ["Ho", 0.0728, 0.7389, 0.3208], ["O", 0.2243, 0.1149, 0.6567], ["O", 0.689, 0.3336, 0.854], ["O", 0.6665, 0.006, 0.5801], ["O", 0.1385, 0.1778, 0.1983], ["Ho", 0.8322, 0.3927, 0.7152], ["Ho", 0.803, 0.3635, 0.0233], ["O", 0.3312, 0.0894, 0.3922], ["O", 0.2299, 0.5927, 0.9251], ["O", 0.4258, 0.4763, 0.7838], ["O", 0.9466, 0.6072, 0.4027], ["O", 0.4664, 0.4822, 0.494], ["Ho", 0.3728, 0.6583, 0.7951], ["O", 0.7175, 0.3772, 0.2572], ["Ho", 0.0622, 0.4758, 0.4928], ["Ho", 0.5064, 0.101, 0.4831], ["O", 0.7765, 0.308, 0.5582], ["O", 0.9438, 0.7037, 0.1611], ["O", 0.3991, 0.7298, 0.3762], ["O", 0.6716, 0.8309, 0.7788], ["O", 0.9484, 0.3635, 0.8706], ["O", 0.7349, 0.5643, 0.7333], ["O", 0.9344, 0.1091, 0.6928], ["O", 0.6854, 0.7757, 0.5148], ["O", 0.8984, 0.2189, 0.1421], ["Ho", 0.2772, 0.7998, 0.0521], ["O", 0.8375, 0.1062, 0.3827], ["Ho", 0.5587, 0.8847, 0.9339], ["Hf", 0.2812, 0.7473, 0.5332], ["O", 0.5585, 0.2266, 0.3411], ["Ho", 0.0843, 0.2098, 0.776], ["O", 0.4772, 0.4837, 0.0365], ["Ho", 0.7885, 0.9819, 0.7325], ["O", 0.9317, 0.4617, 0.1447], ["O", 0.4197, 0.034, 0.9374], ["O", 0.1729, 0.1084, 0.9096], ["Ho", 0.7165, 0.161, 0.2346], ["O", 0.4049, 0.2576, 0.0226], ["O", 0.5237, 0.539, 0.2653], ["Ho", 0.3971, 0.9018, 0.2939], ["O", 0.1736, 0.8553, 0.9027], ["O", 0.2035, 0.6458, 0.6837], ["O", 0.8957, 0.8039, 0.7147], ["Ho", 0.9848, 0.0503, 0.2662], ["O", 0.4979, 0.2547, 0.5909], ["O", 0.72, 0.539, 0.4585], ["Hf", 0.8154, 0.8176, 0.166], ["O", 0.2595, 0.9463, 0.1616], ["O", 0.9292, 0.8718, 0.3307], ["Ho", 0.5461, 0.8516, 0.6406], ["O", 0.6466, 0.237, 0.0758], ["O", 0.4173, 0.8467, 0.8023], ["Ho", 0.7421, 0.932, 0.4094], ["O", 0.8064, 0.9878, 0.185], ["O", 0.2174, 0.3571, 0.7899], ["Ho", 0.5661, 0.1842, 0.9177], ["O", 0.5394, 0.6756, 0.9075]]}, "run_times": ["r²SCAN and HSE06 on the channel's crystal in our DFT code (4 atoms): 11 s on 16 vCPUs (Intel Xeon).", "melt, quench and vibrations of the glass with PET-MAD, 6 runs (97 atoms): 1,953 to 2,037 s each on 4 vCPUs (AMD EPYC).", "r²SCAN relaxation of the glass in our DFT code, 6 runs (97 atoms): 180 to 1,011 s each on 16 vCPUs (Intel Xeon).", "levels of the glass in our DFT code, once with HSE06 and twice with dielectric-dependent PBE0, 6 runs (97 atoms): 402 to 570 s each on 16 vCPUs (Intel Xeon).", "melt and quench of the insulator on the channel with PET-MAD, 10 runs (279 atoms): 588 to 1,548 s each on 16 vCPUs (AMD EPYC, Intel Xeon).", "r²SCAN relaxation of the stack in our DFT code, 10 runs (369 atoms): 468 to 1,016 s each on 16 vCPUs (Intel Xeon)."]}